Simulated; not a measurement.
{"formula": "SrIn6Sn", "space_group": "Cmmm", "property": "relaxed structure and formation energy", "method": {"name": "r²SCAN", "program": "dft", "known_error": "On alloys and other crystals with few anions or none in our tests, it missed measured formation enthalpies by 0.05 eV per atom and volumes by 1.5% on average. Its competing phases and elements may have used any of our builds. Put on one zero, their energies agreed within 0.13 meV per atom in nine of ten, but about one magnetic run in fifty ended in another state."}, "notes": ["The values with spin–orbit coupling rest on a further run, with no atom moved. All the others leave it out.", "The hull is built from a list of measured and predicted phases of these elements, in the same method. Most of those were relaxed by a learned potential and then loosely by DFT, which in a few left the potential's cell as it was.", "The states at the Fermi level are averaged over about 0.1 eV.", "A label such as In1 counts that element's sites, in the structure's order.", "The formation energy is relative to fcc Sr (ferromagnetic in r²SCAN, unlike the real metal; the moments lower that metal by about 8 meV per Sr atom), tetragonal In and grey Sn.", "Our list of phases has no other structure of this formula, so none was compared.", "r²SCAN puts grey tin, the reference for Sn, about 0.1 eV per atom too far below white tin, the metal (against the real difference in Mehl et al., arXiv:2010.07168). So a metal's formation energy can be about 0.1 eV too high for each Sn atom, as our fit to measured intermetallics also finds, with a wide scatter. That changes its energy above the hull only where elemental Sn is a competing phase."], "structure": {"cell": {"a": 7.173, "b": 11.382, "c": 5.417}, "sites": [["Sr", "2a", 0, 0, 0], ["In", "4e", 0.25, 0.25, 0], ["In", "4h", 0.2918, 0, 0.5], ["In", "4j", 0, 0.2186, 0.5], ["Sn", "2b", 0.5, 0, 0]], "relaxed_in": "r²SCAN", "before_relaxation": {"source": "a calculated one from the Alexandria database", "space_group": "Cmmm", "cell": {"a": 7.178, "b": 11.385, "c": 5.546}, "sites": [["Sr", "2a", 0, 0, 0], ["In", "4e", 0.25, 0.25, 0], ["In", "4h", 0.2877, 0, 0.5], ["In", "4j", 0, 0.2313, 0.5], ["Sn", "2b", 0.5, 0, 0]]}}, "values": {"formation_energy_eV_per_atom": -0.165, "energy_above_hull_meV_per_atom": 94, "cohesive_energy_eV_per_atom": 2.6, "band_gap_eV": 0.0, "states_at_fermi_level_per_eV_per_atom": 0.48, "unenhanced_sommerfeld_coefficient_mJ_per_K2_per_mol_of_atoms": 1.12, "density_g_per_cm3": 6.72, "volume_Å3_per_atom": 27.64, "magnetic_order": "none", "formation_energy_with_spin_orbit_eV_per_atom": -0.167, "band_gap_with_spin_orbit_eV": 0.0, "states_at_fermi_level_with_spin_orbit_per_eV_per_atom": 0.48, "dimensions_of_bonding": 3, "is_polar": false, "nearest_neighbours_Å": {"In–In": 2.99, "In–Sn": 3.09, "Sr–In": 3.36}, "neighbours": {"Sr": "12 In (4 at 3.36, 4 at 3.42 and 4 at 3.68 Å) and 2 Sn at 3.59 Å", "In1": "6 In (4 at 3.27 and 2 at 3.59 Å), 2 Sn at 3.36 Å and 2 Sr at 3.36 Å", "In2": "5 In (1 at 2.99, 2 at 3.25 and 2 at 3.53 Å), 2 Sn at 3.09 Å and 2 Sr at 3.42 Å", "In3": "10 In at 3.25 to 3.66 Å and 2 Sr at 3.68 Å", "Sn": "8 In (4 at 3.09 and 4 at 3.36 Å) and 2 Sr at 3.59 Å"}, "lowest_mixture_of_other_formulas": [{"formula": "SrIn6", "space_group": "P4/nbm", "share_of_atoms": 0.875, "formation_energy_eV_per_atom": -0.297, "structure_is_from": "Alexandria"}, {"formula": "Sn", "share_of_atoms": 0.125}], "energy_above_that_mixture_meV_per_atom": 94}, "notes_on_the_results": {"notes": ["DFT reaches this structure both by itself and after a learned potential has taken the relaxation's first steps. No distortion of lower symmetry was looked for, except any that an order of spins or orbitals brings, so the crystal may be unstable against one.", "No moments survive from a start with parallel spins."]}, "run_times": {"relaxation_and_ground_state": ["The learned potential PET-MAD, first guess at the structure, which DFT may not use (8 atoms): 10 s on 4 vCPUs (Intel Xeon).", "r²SCAN single point, 5 runs (8 atoms): from 9 s (160 k-points, light settings) to 24 s (420 k-points) on 4 vCPUs (AMD EPYC), summing to 76 s.", "r²SCAN relaxation, 2 runs (8 atoms): 9 s (192 k-points, 6 steps) and 19 s (420 k-points, 5 steps) on 16 vCPUs (AMD EPYC).", "r²SCAN relaxation (8 atoms, 72 k-points, 4 steps): 15 s on 4 vCPUs (AMD EPYC).", "r²SCAN single point with band energies (8 atoms, 192 k-points, bands at 185 k-points): 11 s on 16 vCPUs (AMD EPYC).", "r²SCAN single point with density of states (8 atoms, 90 k-points, 720-point k-mesh for the density of states): 21 s on 4 vCPUs (AMD EPYC).", "r²SCAN+SOC single point with density of states (8 atoms, 90 k-points, 720-point k-mesh for the density of states): 27 s on 16 vCPUs (AMD EPYC).", "Together these used 26 vCPU-minutes."]}}